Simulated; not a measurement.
{"formula": "Ba2HfO4", "space_group": "I4/mmm", "property": "point defect", "of": {"defect": "K on Ba's site"}, "method": {"name": "DD-RSH-CAM supercell at one k-point, with the atoms held where r²SCAN left them after a search in PBEsol, and corrected for its size", "program": "VASP 6.6.1, with our DFT code for the band gap and the permittivities, and pydefect 0.10.1 for the correction", "known_error": "Four deep acceptors' levels were 0.4 to 1.2 eV deeper than measured."}, "notes": ["Charges from +1 to −1 were calculated, in a supercell of 63 atoms whose images lie 11.1 Å apart. There, at one mean-value k-point, away from Γ, VASP relaxed eight defect structures with PBEsol, and then, with r²SCAN, the best at each charge that the defect held. A relaxation stops, often at its first step in the second functional, once it is predicted to gain under 4 meV more in the first or 8 meV in the second, and that gain is counted. One that runs out of steps may have up to 50 meV left. The size correction (after Kumagai and Oba) uses a static permittivity of 19 to 34 by axis.", "VASP then ran DD-RSH-CAM on three of the defect's structures and on the perfect cell, with the atoms held. Those are the states that were stable in r²SCAN or might become so, and the hybrid hasn't tested any other charge. The valence-band top is the perfect cell's highest level, moved by r²SCAN's step from its k-point to the true top, and the gap of 6.1 eV is DD-RSH-CAM's by our DFT code. These values leave out spin–orbit coupling, which hardly changes the ground state's gap. DD-RSH-CAM's share of exact exchange falls from 100% at short range to 25% at long range, which is the inverse of the crystal's electronic permittivity, and is half way between at 0.3 Å. Where a band edge is made of d levels whose shell isn't full, DD-RSH-CAM's gap can be far too wide: by 1 to 3 eV in the monoxides from MnO to NiO (Liu et al., 2020, J. Phys.: Condens. Matter 32, 015502). In our tests it is 0.7 eV too wide in TiO₂, whose shell is empty, and in LiCoO₂, whose cobalt has no moment, it is 6.5 eV where HSE06 gives 4.2.", "This K has no valence electron left to give once the defect's charge is −1, so at +1 the further holes are on the host's atoms, some of which may have formed a new bond. Only the nearest neighbours are listed, so longer bonds may be left out.", "The remaining notes are on the crystal's structure and ground state.", "The gap in r²SCAN is typically 20 to 30% too narrow, by our tests."], "caution": "Some of these results are doubtful; see the notes after them.", "structure": {"cell": {"a": 4.166, "c": 13.482}, "sites": [["Ba", "4e", 0, 0, 0.3524], ["Hf", "2a", 0, 0, 0], ["O", "4c", 0, 0.5, 0], ["O", "4e", 0, 0, 0.1561]], "relaxed_in": "r²SCAN", "starting_structure": "a calculated one from the Materials Project"}, "values": {"host_band_gap_eV": 6.09, "stable_charges": [1, 0, -1], "transition_levels": [{"charges": "+1/0", "above_valence_band_eV": 1.3, "below_conduction_band_eV": 4.79}, {"charges": "0/-1", "above_valence_band_eV": 1.74, "below_conduction_band_eV": 4.35}]}, "ground_state": {"method": "r²SCAN", "program": "our DFT code", "energy_above_hull_meV_per_atom": 0, "magnetic_order": "none"}, "notes_on_the_results": {"notes": ["As the Fermi level rises through the gap, the defect's charge goes from +1 to 0, then −1. (+1/0) lies 1.30 eV above the valence-band top and 4.79 eV below the conduction-band bottom. (0/−1) lies 1.74 eV above the valence-band top and 4.35 eV below the conduction-band bottom.", "Counting from the valence-band top, the study from r²SCAN's energies, in HSE06's gap of 4.9 eV, has (+1/0) unsettled at 0.07 eV; (0/−1) at 0.81 eV. That puts (0/−1) 4.04 eV below HSE06's conduction-band bottom. That study's energy at a charge of 0 isn't plain r²SCAN's, whose self-interaction tends to spread a carrier. The trapped hole's energy is taken from its orbital, as calculated in the same structure without that carrier.", "At a charge of −1, it has 9 O at 2.70 to 3.09 Å, where Ba had 9 O at 2.65 to 2.95 Å. At a charge of 0, with one unpaired electron and 84% of the atoms' spin on one O, it has 9 O at 2.73 to 3.07 Å, where Ba had 9 O at 2.65 to 2.95 Å. At a charge of +1, it has 9 O at 2.87 to 3.28 Å and 2 Hf at 3.49 Å, where Ba had 9 O at 2.65 to 2.95 Å and 2 Hf at 3.56 Å, and one O atom has moved 1.2 Å off its site.", "At a charge of +1, DD-RSH-CAM leaves a force of 1.4 eV/Å, net of any in the perfect cell, on an atom, so that state might gain up to some tenths of an eV by relaxing. With self-interaction taken out, the study in r²SCAN traps a hole 0.81 eV from the valence-band top, at a charge of 0. Methods can differ by half an eV or more on such a carrier, even on one structure.", "In the study in r²SCAN, the last hole at a charge of +1 is bound hardly more deeply, if at all, than one that traps itself in the perfect crystal, which gains 0.45 eV with its self-interaction avoided. So it may belong or pass to the host, and that charge may not be stable."]}, "run_times": {"this_property": ["Our DFT code, r²SCAN DFPT permittivity and Born charges with their ground state (7 atoms, 72 k-points, further k-points of its own for the field's response): 18 s on 4 vCPUs (AMD EPYC).", "Our DFT code, RPA@r²SCAN dielectric matrix at one q-point with its ground state (7 atoms, 9 k-points, 1,050 empty bands, 150 eV screening cutoff): 12 s on 16 vCPUs (AMD EPYC).", "Our DFT code, DD-RSH-CAM single point (7 atoms, 75 k-points): 19 s on 16 vCPUs (AMD EPYC).", "Our DFT code, DD-RSH-CAM's screened stand-in single point with band energies (7 atoms, 75 k-points, bands at 6 k-points): 48 s on 16 vCPUs (AMD EPYC).", "Our DFT code, r²SCAN single point (7 atoms, 72 k-points): 5 s on 4 vCPUs (AMD EPYC).", "Our DFT code, HSE06 single point with band energies (7 atoms, 75 k-points, bands at 6 k-points): 46 s on 16 vCPUs (AMD EPYC).", "Our DFT code, r²SCAN single point with band energies (7 atoms, 147 k-points, bands at 4 k-points): 6 s on 4 vCPUs (AMD EPYC).", "Our DFT code, r²SCAN DFPT Γ-point phonons, permittivity and Born charges with their ground state (7 atoms, 72 k-points, further k-points of its own for the field's response): 35 s on 4 vCPUs (AMD EPYC).", "pydefect, finite-size charge corrections, 17 runs: 2 to 3 s each on 4 vCPUs (AMD EPYC), summing to 43 s.", "Its runs, timed or not, include those on the perfect crystal, and the semilocal search for the defect's structures."]}}